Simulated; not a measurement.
{"formula": "Mg2Pt2Al3", "space_group": "C2/m", "property": "plasma frequency and Fermi velocity", "method": {"name": "r²SCAN", "program": "The DFT code and BoltzTraP2 26.3.1", "known_error": "In our tests on 28 metals, its plasma frequencies missed the measured ones by 13% in the median and were mostly too high, most of all in the magnets Fe and FeSn, at 1.7 and 2.6 times the measured."}, "notes": ["BoltzTraP2 interpolated the bands from 3634 irreducible k-points. The sums over the Fermi surface are at 300 K, without spin–orbit coupling. The plasma frequency is Drude's, unscreened. All electrons are taken to have one mean free path λ, which isn't calculated. Correlations that make electrons heavier are left out."], "values": {"plasma_frequency_eV": 5.31, "rms_fermi_velocity_1e5_m_per_s": 8.76, "resistivity_times_mean_free_path_1e-16_ohm_m2": 16.8, "lowest_plasma_frequency_eV": 3.44, "highest_plasma_frequency_eV": 6.9, "resistivity_times_mean_free_path_along_best_axis_1e-16_ohm_m2": 10.7, "resistivity_times_mean_free_path_along_worst_axis_1e-16_ohm_m2": 32.9}, "structure": {"cell": {"a": 9.42, "b": 4.07, "c": 6.76, "beta": 112.18}, "sites": [["Mg", "4i", 0.3437, 0, 0.2002], ["Pt", "4i", 0.3669, 0, 0.7908], ["Al", "2a", 0, 0, 0], ["Al", "4i", 0.136, 0, 0.4491]], "relaxed_in": "r²SCAN", "starting_structure": "a calculated one from the Alexandria database"}, "ground_state": {"method": "r²SCAN", "program": "dft", "energy_above_hull_meV_per_atom": 17, "magnetic_order": "none"}, "notes_on_the_results": {"notes": ["The plasma frequency is 6.90 eV along b, 5.01 normal to the ab plane and 3.44 along a, with a root mean square of 5.31. On their own k-mesh, these sums have 0.24 states per eV and atom at the Fermi level.", "The resistivity times λ is 10.7 × 10⁻¹⁶ Ω m² along b, 18.3 at 4° from the normal to the ab plane and 32.9 at 4° from a, with a harmonic mean of 16.8."]}, "run_times": {"this_property": ["r²SCAN single point with band energies, 8 runs (7 atoms, 400 k-points): from 7 s (bands at 320 k-points) to 22 s (bands at 1,817 k-points) on 16 vCPUs, summing to 95 s.", "BoltzTraP2, band interpolation and Boltzmann transport, 3 runs (7 atoms, 4 bands): from 9 s (205 irreducible k-points) to 12 s (1,326 irreducible k-points) on 4 vCPUs (AMD EPYC), summing to 31 s.", "BoltzTraP2, band interpolation and Boltzmann transport (7 atoms, 4 bands, 3,634 irreducible k-points): 35 s on 32 vCPUs (Intel Xeon).", "Together these used 46 vCPU-minutes."]}}